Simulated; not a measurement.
{"formula": "C12H8Br2CoN4", "space_group": "P-1", "property": "magnetic ground state among collinear orders", "method": {"name": "r²SCAN+rVV10", "program": "dft", "known_error": "On insulators without a U in our tests, it told rightly whether a magnet has a net moment or is an antiferromagnet in 124 of 135, missed measured ordered moments by 0.4 μB on average, and gave an order to 9 of 22 that really have none. Its competing phases and elements may have used one too. Put on one zero, their energies agreed within 0.13 meV per atom in nine of ten, but about one magnetic run in fifty ended in another state."}, "notes": ["The moments are spins alone, and a site's is that within a sphere whose radius is about 0.4 of its atom's shortest bond.", "A label such as Co1 counts that element's sites, in the structure's order.", "Without a U, the gap in r²SCAN+rVV10 of a compound with moments on an open d shell can be several times too narrow."], "caution": "Some of these results are doubtful; see the notes after them.", "values": {"magnetic_order": "ferrimagnetic", "kind_of_order_is_decided_in_this_method": false, "net_moment_μB_per_formula_unit": 0.0, "site_moments_μB": {"Co1": 2.51, "Co2": -2.52, "Br1": 0.1, "Br2": -0.1}, "list_of_orders": [{"order": "the ground state's order (spins opposed in none of the Co1–Co1 pairs at 3.68 Å, all of the Co1–Co2 pairs at 9.22 Å and all at 9.76 Å)", "energy_meV_per_magnetic_atom": -0.2}, {"order": "spins opposed in none of the Co1–Co1 pairs at 3.68 Å, all of the Co1–Co2 pairs at 9.22 Å and none at 9.76 Å", "energy_meV_per_magnetic_atom": -0.2}, {"order": "spins opposed in none of the Co1–Co1 pairs at 3.68 Å, none of the Co1–Co2 pairs at 9.22 Å and all at 9.76 Å", "energy_meV_per_magnetic_atom": -0.1}, {"order": "parallel spins", "energy_meV_per_magnetic_atom": 0}, {"order": "spins opposed in all of the Co1–Co1 pairs at 3.68 Å, none of the Co1–Co2 pairs at 9.22 Å and all at 9.76 Å", "energy_meV_per_magnetic_atom": 2.6}]}, "structure": {"cell": {"a": 3.684, "b": 13.414, "c": 13.437, "alpha": 86.71, "beta": 87.1, "gamma": 83.95}, "sites": [["Co", "1a", 0, 0, 0], ["Co", "1g", 0, 0.5, 0.5], ["C", "2i", -0.0074, 0.1556, 0.8259], ["C", "2i", 0.051, 0.193, 0.7288], ["C", "2i", 0.0725, 0.4982, 0.2772], ["C", "2i", 0.1332, 0.3368, 0.345], ["C", "2i", 0.1701, 0.4659, 0.1818], ["C", "2i", 0.0846, 0.9929, 0.7779], ["C", "2i", 0.1346, 0.1278, 0.6529], ["C", "2i", 0.1893, 0.5404, 0.1025], ["C", "2i", 0.1493, 0.025, 0.6785], ["C", "2i", 0.229, 0.2987, 0.2524], ["C", "2i", 0.2529, 0.3632, 0.1686], ["C", "2i", 0.2376, 0.9507, 0.6074], ["N", "2i", 0.0596, 0.4356, 0.3576], ["N", "2i", 0.0126, 0.0567, 0.8503], ["N", "2i", 0.2051, 0.6044, 0.0414], ["N", "2i", 0.3138, 0.8873, 0.5529], ["H", "2i", 0.0337, 0.2729, 0.7121], ["H", "2i", -0.0696, 0.2051, 0.8868], ["H", "2i", 0.0058, 0.577, 0.2894], ["H", "2i", 0.1165, 0.2879, 0.4117], ["H", "2i", 0.1888, 0.1546, 0.5767], ["H", "2i", 0.0966, 0.9137, 0.8], ["H", "2i", 0.2892, 0.2184, 0.246], ["H", "2i", 0.3326, 0.336, 0.0956], ["Br", "2i", 0.4405, 0.129, 0.0383], ["Br", "2i", 0.4625, 0.6269, 0.4434]], "relaxed_in": "r²SCAN+rVV10", "starting_structure": "a measured one from the Crystallography Open Database"}, "ground_state": {"method": "r²SCAN+rVV10", "program": "dft", "energy_above_hull_meV_per_atom": 285}, "notes_on_the_results": {"notes": ["By their coarse meshes of k-points, the list's energies can be several meV off.", "The crystal's relaxation moved far from the starting structure.", "Its volume ends 6% smaller than in the measured structure from which it began. The calculation leaves out thermal and zero-point expansion.", "An atom of Co has a shortest bond of 2.11 Å, against 1.91 in the starting structure. So it may have ended in a higher spin state than the real crystal's, and then the structure, moments and gap aren't the real one's.", "The magnetic order is undecided, since the lowest states are too close to rank with confidence. One of them has a net moment of 3.0 μB per formula unit, and the values are for another. Its opposed Co moments are equal, as in an antiferromagnet, and it counts as ferrimagnetic only because no symmetry relates their sites. Spins are parallel out to 7.37 Å, and opposed in all of the Co1–Co2 pairs at 9.22 Å and in all at 9.76 Å.", "This is the lowest state found from 11 collinear starts. The list's distances and energies, per Co, are from rougher runs with fewer k-points, on the structure relaxed from parallel spins. With the full k-points, and relaxed only where that promised a gain, this state lies 0.2 meV per Co below parallel spins. Relaxing this order promised next to no gain, so its structure is the one to which the parallel start relaxed. In the rougher runs, an opposed order at +2.6 meV per Co has a gap in r²SCAN+rVV10 that is 0.07 eV wider than parallel spins'. The list leaves out further states, from +2.6 up."]}}